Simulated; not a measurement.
{"formula": "Ac3FeO6", "space_group": "Cmc2_1", "property": "refractive index and optical absorption", "method": {"name": "r²SCAN+U by independent particles, moved to HSE06's gap, without excitons, local fields, phonons or spin–orbit coupling", "program": "dft", "known_error": "We have no test on magnets, and in our tests on 54 other crystals with direct gaps over 1.2 eV, it missed the refractive index measured below the gap by 3% on average."}, "notes": ["In a magnet one shift for all transitions is crude, and those within an ion's own shell, which colour many such crystals, are missing.", "The onsets share the error of HSE06's gap. In our tests on 44 magnetic insulators of 3d metals, HSE06 missed the measured gap, mostly an edge of absorption, by 0.7 eV on average, and was usually too wide.", "The remaining notes are on the crystal's structure and ground state.", "In our tests on oxides, the gap in r²SCAN with a U missed measured ones by 0.5 eV on average, and was about as often too wide as too narrow.", "r²SCAN+U can choose the wrong magnetic order, or give one to a crystal that really has none."], "values": {"refractive_index_at_long_wavelengths": 1.96, "electronic_permittivity": 3.83, "refractive_index_at_589_nm": 2.0, "refractive_index_at_589_nm_by_polarisation": {"along a": 1.99, "along b": 1.99, "along c": 2.01}, "birefringence_at_long_wavelengths": 0.018, "birefringence_at_589_nm": 0.021, "abbe_number": 34, "onset_of_direct_absorption_at_1_per_μm_eV": 4.77, "onset_above_band_gap_eV": 0.55, "onset_of_direct_absorption_at_10_per_μm_eV": 4.92, "direct_absorption_at_589_nm_per_μm": 0, "efficiency_of_an_ideal_solar_cell_0.5_μm_thick_by_direct_absorption_percent": 0.0}, "structure": {"cell": {"a": 9.727, "b": 12.24, "c": 5.876}, "sites": [["Fe", "4a", 0, 0.1917, 0], ["Ac", "4a", 0, 0.3936, 0.4288], ["Ac", "8b", 0.1935, 0.108, 0.4624], ["O", "4a", 0, 0.0483, 0.1236], ["O", "4a", 0, 0.2135, 0.6802], ["O", "8b", 0.1489, 0.2585, 0.1594], ["O", "8b", 0.1588, 0.4898, 0.6984]], "relaxed_in": "r²SCAN+U (U = 2.5 eV on Fe)", "starting_structure": "a calculated one from the Alexandria database"}, "ground_state": {"method": "r²SCAN+U", "program": "dft", "energy_above_hull_meV_per_atom": 21, "magnetic_order": "ferromagnetic"}, "notes_on_the_results": {"notes": ["Every transition is moved up by 0.99 eV, which makes the least direct gap 4.55 eV, as in HSE06. The band gap in HSE06 is 4.23 eV, and without a phonon or the flip of a spin nothing is absorbed between the two.", "The transition across r²SCAN+U's least direct gap, at Γ, is weak: its Kane energy 2|p|²/m is 0.03 eV, as a mean over polarisations (0.09 along a, 0.00 along b and 0.00 along c). The first transition at that point whose mean Kane energy is 1 eV or more lies 0.35 eV higher.", "The polarisations' onsets lie close together: their spread, from where one reaches 1 per μm to where all do, is 0.03 eV.", "Up to 12 eV, the mean ε₂, smoothed by 0.1 eV, has peaks of 2.2 at 5.3 eV, 4.1 at 8.1 eV and 4.3 at 9.3 eV."]}, "run_times": {"this_property": ["HSE06 single point with band energies (20 atoms, 3×3×3 k-mesh, bands at 2 k-points, spin-polarised): 69 s on 32 vCPUs (Intel Xeon).", "r²SCAN+U single point with independent-particle optics, 2 runs (20 atoms, 128 k-points, spin-polarised): 3.1 min (1 k-point for the optics, 121 empty bands) and 24 min (152 empty bands, k·p interpolation between the k-points) on 16 vCPUs (Intel Xeon).", "Together these used 7.9 vCPU-hours."]}}